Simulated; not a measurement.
{"formula": "LiBa4Ga5Se12", "space_group": "P-42_1c", "property": "relaxed structure and ground state", "method": {"name": "r²SCAN0", "program": "dft", "in_general": "The crystal is relaxed with density functional theory in a plane-wave PAW code, using r²SCAN0, a hybrid of r²SCAN with a quarter of exact exchange, with spin. DFT starts from a learned potential's guess (PET-MAD or PET-OMat) where that lies near the starting structure, and from the starting structure too where the guess goes far. A few collinear magnetic orders are tried wherever a moment survives, and the relaxation keeps the starting symmetry unless such an order lowers it. All this is at 0 K, for perfectly ordered crystals, without zero-point energy, spin–orbit coupling, a Hubbard U or long-range dispersion forces. Here r²SCAN relaxes each crystal first and searches its magnetic orders. r²SCAN0 then relaxes it again on a coarser k-mesh, and its energy is corrected to the usual mesh by the change that r²SCAN shows between the two. In HSE06, where we tested it, that leaves an error of about 2 meV per atom in an insulator, and up to 20 in a metal. Where both functionals give a crystal no moments and a gap of over 0.15 eV, and r²SCAN shows that the coarser mesh displaces its structure, that is corrected in the same way.", "caveats": ["r²SCAN0 is meant for wide gaps. In our tests, those that it put under 5 eV were 0.8 eV too wide on average."]}, "structure": {"cell": {"a": 13.675, "c": 6.539}, "sites": [["Li", "2a", 0, 0, 0], ["Ba", "8e", 0.0212, 0.3064, 0.0516], ["Ga", "2b", 0, 0, 0.5], ["Ga", "8e", 0.1431, 0.7561, 0.553], ["Se", "8e", 0.015, 0.6425, 0.5509], ["Se", "8e", 0.095, 0.9035, 0.7321], ["Se", "8e", 0.1972, 0.7919, 0.2111]], "relaxed_in": "r²SCAN0", "starting_structure": "a measured one from the Crystallography Open Database", "before_relaxation": {"space_group": "P-42_1c", "cell": {"a": 13.591, "c": 6.515}, "sites": [["Li", "2a", 0, 0, 0], ["Ba", "8e", 0.0224, 0.2997, 0.0478], ["Ga", "2b", 0, 0, 0.5], ["Ga", "8e", 0.1416, 0.7566, 0.553], ["Se", "8e", 0.0123, 0.6405, 0.5455], ["Se", "8e", 0.0896, 0.9, 0.7392], ["Se", "8e", 0.196, 0.7919, 0.2097]]}}, "values": {"volume_Å3_per_atom": 27.79, "density_g_per_cm3": 5.03, "formation_energy_eV_per_atom": -1.545, "band_gap_eV": 3.92, "least_direct_gap_eV": 3.92, "magnetic_order": "none"}, "measured": ["Measured at 93 K: a = 13.591 Å and c = 6.515 Å (Yin et al., Dalton Transactions, 2012; COD 7018053). The relaxed volume is 1.6% larger. In the measured cell, the relaxed fractional coordinates put every atom within 0.10 Å of its measured place."], "notes_on_the_results": {"notes": ["Relaxed LiBa₄Ga₅Se₁₂: space group P-42_1c, 44 atoms in the primitive cell, 27.79 Å³ per atom, 5.03 g/cm³", "Neighbours: Li has 4 Se at 2.55 Å [LiSe₄ tetrahedron, angles 93 to 118°]. Ba has 9 Se (7 at 3.30 to 3.44 and 2 at 3.89 to 4.16 Å) and 3 Ga (1 at 3.86, 1 at 4.05 and 1 at 4.07 Å) [1 more Se at 4.83 Å]. Ga1 and Ga2 have 4 Se at 2.34 to 2.42 Å [GaSe₄ tetrahedron, angles 101 to 114°]. Se1 has 1 Ga at 2.34 Å and 4 Ba (1 at 3.30, 1 at 3.31 and 2 at 3.38 Å). Se2 has 2 Ga at 2.39 and 2.42 Å, 1 Li at 2.55 Å and 2 Ba at 3.38 and 3.89 Å. Se3 has 2 Ga at 2.41 and 2.42 Å (109° apart) and 3 Ba (1 at 3.42, 1 at 3.44 and 1 at 4.16 Å). The shortest Li–Ga distance is 3.27 Å and Ga–Ga 3.88 Å.", "Formation energy: −1.545 eV per atom, from bcc Li (space group Im-3m), bcc Ba (space group Im-3m), α-Ga (space group Cmce) and trigonal Se (space group P3_121).", "Magnetism: no moments.", "r²SCAN had relaxed the crystal to 28.05 Å³ per atom.", "Band gap (r²SCAN0): 3.92 eV, direct, at Γ. On this structure r²SCAN's gap is 2.47 eV, and direct. r²SCAN0 is meant for wide gaps. In our tests, those that it put under 5 eV were 0.8 eV too wide on average."]}, "run_times": {"this_calculation": ["The learned potential PET-MAD, first guess at the structure, which DFT may not use (44 atoms): 14 s on 4 vCPUs (Intel Xeon).", "r²SCAN single point, 3 runs (44 atoms): from 24 s (32 k-points) to 31 s (8 k-points, spin-polarised) on 16 vCPUs (AMD EPYC), summing to 81 s.", "r²SCAN single point (44 atoms, 4 k-points): 54 s on 4 vCPUs (Intel Xeon).", "r²SCAN relaxation (44 atoms, 8 k-points, 5 steps): 27 s on 16 vCPUs (AMD EPYC).", "r²SCAN0 relaxation (44 atoms, 4 k-points, 4 steps): 2.2 min on 32 vCPUs (AMD EPYC).", "r²SCAN single point with band energies, 2 runs (44 atoms, 8 k-points): 22 s (bands at 5 k-points) and 89 s (bands at 46 k-points) on 16 vCPUs (AMD EPYC).", "r²SCAN0 single point with band energies (44 atoms, 4 k-points, bands at 2 k-points): 1.8 min on 32 vCPUs (AMD EPYC).", "Together these used 3.2 vCPU-hours."]}}